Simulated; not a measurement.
{"formula": "Rb2Sr(SeO3)2", "space_group": "R-3m", "property": "effective masses", "method": {"name": "r²SCAN without spin–orbit coupling or phonons, as the bare bands' conductivity masses, averaged over each edge's carriers at 300 K", "program": "The DFT code and BoltzTraP2 26.3.1", "known_error": "We have no test on bands as narrow as its holes', whose masses depend strongly on the functional, and whose real carriers often hop as small polarons, while in our tests the electrons' masses of 12 semiconductors were 8% off HSE06's."}, "notes": ["A carrier's mass is the harmonic mean over directions.", "The distance to the next band is the least at one k-point, among the states within 0.1 eV of the edge.", "Coordinates of k are in the reciprocal axes of the conventional cell.", "The remaining notes are on the crystal's structure and ground state.", "The gap in r²SCAN is typically 20 to 30% too narrow, by our tests."], "values": {"electron_mass_mₑ": 2.0, "electron_masses_by_direction_mₑ": {"in the ab plane": 1.5, "along c": 8.7}, "electron_density_of_states_mass_mₑ": 7.0, "effective_density_of_conduction_states_at_300_K_per_cm3": 4.6e+20, "conduction_bottom_at": "near k = (0.29, 0.29, 0)", "distance_to_the_next_conduction_band_eV": 0.36, "hole_mass_mₑ": 6.0, "hole_masses_by_direction_mₑ": {"in the ab plane": 11, "along c": 3.2}, "hole_density_of_states_mass_mₑ": 15, "effective_density_of_valence_states_at_300_K_per_cm3": 1.5e+21, "valence_top_at": "zone-boundary point k = (0, 0.5, 1)", "distance_to_the_next_valence_band_eV": 0.22}, "structure": {"cell": {"a": 5.963, "c": 20.202}, "sites": [["Rb", "6c", 0, 0, 0.1977], ["Sr", "3a", 0, 0, 0], ["Se", "6c", 0, 0, 0.3808], ["O", "18h", 0.1499, 0.8501, 0.585]], "relaxed_in": "r²SCAN", "starting_structure": "a calculated one, made by putting other elements into a structure from the Materials Project or the Crystallography Open Database and relaxing it with the learned potential PET-OMat"}, "ground_state": {"method": "r²SCAN", "program": "dft", "energy_above_hull_meV_per_atom": 8, "magnetic_order": "none"}, "run_times": {"this_property": ["r²SCAN single point with band energies, 3 runs (11 atoms, 4×4×4 k-mesh): from 6 s (bands at 1 k-point) to 21 s (bands at 32 k-points) on 4 vCPUs, summing to 46 s.", "r²SCAN single point with band energies, 4 runs (11 atoms, 4×4×4 k-mesh): from 5 s (bands at 211 k-points) to 9 s (bands at 320 k-points) on 16 vCPUs (AMD EPYC), summing to 27 s.", "BoltzTraP2, band interpolation and Boltzmann transport (11 atoms, 5 bands, 495 irreducible k-points): 18 s on 4 vCPUs (AMD EPYC).", "Together these used 11 vCPU-minutes."]}}